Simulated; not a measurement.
{"formula": "Ta6CrPt", "space_group": "I4/mmm", "property": "electric field gradients and quadrupole couplings", "method": {"name": "r²SCAN", "program": "dft", "known_error": "These runs use's own PAW data, which differ from the ground state's."}, "notes": ["The gradients are for atoms at rest. Vzz is the tensor's principal value of largest size. A coupling is the size of eQVzz/h, for the isotope's tabulated quadrupole moment Q (Stone, IAEA, INDC(NDS)-0833, 2021). A site's number counts its element's sites in the structure's order.", "Spin–orbit coupling is left out, which can move the gradients at and beside Ta and Pt. In our tests it moved some heavy elements' by next to nothing, and Bi's in Bi₂Se₃ by over half.", "We haven't compared a gradient at Pt with measurement, so the known error doesn't cover it.", "The remaining notes are on the crystal's structure and ground state.", "r²SCAN puts the magnetic metals Cr, Fe and Co too low in energy beside many of their compounds, so one that has been made can seem unstable, most of all where that element is among its competing phases."], "caution": "Some of these results are doubtful; see the notes after them.", "structure": {"cell": {"a": 4.538, "c": 13.089}, "sites": [["Ta", "4e", 0, 0, 0.2476], ["Ta", "8g", 0, 0.5, 0.1213], ["Cr", "2a", 0, 0, 0], ["Pt", "2b", 0, 0, 0.5]], "relaxed_in": "r²SCAN", "starting_structure": "a calculated one from the Alexandria database"}, "values": {"sites": {"Ta1": {"Vzz_1e21_V_per_m2": 19.7, "asymmetry": 0.0, "isotope": "181Ta", "quadrupole_coupling_size_MHz": 1508, "highest_NQR_line_MHz": 323}, "Ta2": {"Vzz_1e21_V_per_m2": -4.01, "asymmetry": 0.69, "isotope": "181Ta", "quadrupole_coupling_size_MHz": 308, "highest_NQR_line_MHz": 62.6}, "Cr": {"Vzz_1e21_V_per_m2": -8.5, "asymmetry": 0.0, "isotope": "53Cr", "quadrupole_coupling_size_MHz": 30.8, "highest_NQR_line_MHz": 15.4}, "Pt": {"Vzz_1e21_V_per_m2": -4.62, "asymmetry": 0.0, "Vzz_axis": "along c"}}}, "ground_state": {"method": "r²SCAN", "program": "dft", "energy_above_hull_meV_per_atom": 113, "magnetic_order": "none"}, "notes_on_the_results": {"notes": ["By Löwdin's projections in the DFT code, Pt's d orbitals hold 8.73 electrons, and dxy + dx²−y² − (dxz + dyz)/2 − dz² is −0.02, with z along the axis of Vzz. These counts move charge from anions to cations, so they compare only between sites with like neighbours, and to about 0.03 electron. A positive imbalance makes Vzz more positive, but uneven p orbitals, which aren't counted, often outweigh it.", "The gradient at Pt is what is left of large parts that cancel.", "At Ta1, Ta2 and Cr, a coarser mesh of k-points may change the gradient by up to a quarter, or by 0.04 × 10²¹ V/m² where it is small."]}, "run_times": {"this_property": ["r²SCAN single point with electric field gradients (8 atoms, 3,087 k-points): 51 s on 4 vCPUs (Intel Xeon).", "r²SCAN single point with electric field gradients on a coarser k-mesh as a check (8 atoms, 1,600 k-points): 1.9 min on 4 vCPUs (Intel Xeon).", "r²SCAN single point (8 atoms, 800 k-points): 13 s on 4 vCPUs (AMD EPYC).", "Together these used 12 vCPU-minutes."]}}